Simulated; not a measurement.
{"formula": "La2Ti4O11", "space_group": "C2/c", "property": "dielectric response", "method": {"name": "r²SCAN perturbation theory, at 0 K", "program": "dft", "known_error": "In our tests against measurements, in r²SCAN, electronic permittivities under 5, in transition metals' compounds, were typically 10% off (4 crystals), and static ones from 20 to 40 were 16% off (20, mostly measured at room temperature)."}, "notes": ["The indices and the reflectance, at normal incidence, hold well below the gap and above the vibrations, and the polarisability is by Clausius and Mossotti's relation. A single permittivity is a mean over directions, and the single index and the reflectance follow from the mean electronic permittivity. The principal indices are listed lowest first, and the birefringence is their spread.", "Tensors have x along a and y in the plane of a and b, and a Born tensor is that of the atom at its site's listed position, with a row for each direction of the field. An element's sites are numbered in the structure's order.", "The listed frequencies are harmonic, at Γ and transverse, with each degenerate set given once. Stability away from Γ wasn't calculated.", "The remaining notes are on the crystal's structure and ground state.", "In a wide-gap oxide of Ti, V, Nb, Ta, Mo or W, the gap in r²SCAN is typically 0 to 15% below the measured edge of absorption, by our tests."], "caution": "Some of these results are doubtful; see the notes after them.", "structure": {"cell": {"a": 13.886, "b": 5.088, "c": 12.91, "beta": 109.36}, "sites": [["La", "8f", 0.1979, 0.0058, 0.0965], ["Ti", "8f", 0.0299, 0.4535, 0.9029], ["Ti", "8f", 0.1071, 0.0488, 0.3114], ["O", "4e", 0, 0.3391, 0.25], ["O", "8f", 0.0428, 0.1478, 0.6696], ["O", "8f", 0.0673, 0.3546, 0.0556], ["O", "8f", 0.1352, 0.2721, 0.438], ["O", "8f", 0.155, 0.2368, 0.9042], ["O", "8f", 0.2161, 0.1476, 0.2808]], "relaxed_in": "r²SCAN", "starting_structure": "a guess, made by putting other elements into another crystal's structure, and relaxing or resizing it with learned potentials"}, "values": {"static_permittivity": 26.9, "electronic_permittivity": 4.89, "ionic_permittivity": 22.0, "refractive_index": 2.21, "principal_refractive_indices": [2.131, 2.242, 2.261], "birefringence": 0.13, "reflectance_below_the_gap": 0.142, "electronic_polarisability_Å3_per_formula_unit": 29.0, "static_permittivity_tensor": [[21.7, 0, -3.5], [0, 26.9, 0], [-3.5, 0, 32.3]], "electronic_permittivity_tensor": [[4.63, 0, -0.2], [0, 5.03, 0], [-0.2, 0, 5.03]], "born_charges_e": [{"site": "La", "mean": 4.51, "tensor": [[4.65, -0.58, 0.05], [-0.16, 4.17, -0.45], [0.3, 0.05, 4.71]]}, {"site": "Ti1", "mean": 5.22, "tensor": [[4.63, 0.15, -0.65], [0.21, 5.7, 0.41], [-1.16, 0.86, 5.34]]}, {"site": "Ti2", "mean": 4.67, "tensor": [[3.98, 0.25, -0.27], [0.31, 5.08, 0.75], [-0.05, -0.04, 4.95]]}, {"site": "O1", "mean": -2.6, "tensor": [[-1.59, 0, -0.21], [0, -2.93, 0], [-0.28, 0, -3.27]]}, {"site": "O2", "mean": -2.7, "tensor": [[-2.06, 0.39, -0.22], [0.7, -3.16, 1.5], [-0.32, 1.67, -2.88]]}, {"site": "O3", "mean": -2.59, "tensor": [[-2.62, 1.09, 0.77], [1.15, -2.11, 0.29], [0.96, 0.02, -3.05]]}, {"site": "O4", "mean": -2.7, "tensor": [[-2.03, 0.87, -0.12], [0.94, -3.18, -0.34], [-0.06, -0.1, -2.89]]}, {"site": "O5", "mean": -2.65, "tensor": [[-2.57, -0.01, -0.05], [0.04, -3.19, -0.64], [-0.08, -0.86, -2.19]]}, {"site": "O6", "mean": -2.46, "tensor": [[-3.19, -0.84, 0.61], [-0.9, -1.85, -0.54], [0.54, -0.51, -2.35]]}], "infrared_active_frequencies_cm-1": [65, 74, 122, 126, 135, 136, 155, 159, 172, 175, 187, 207, 208, 228, 232, 252, 258, 273, 286, 298, 312, 320, 334, 335, 343, 369, 373, 392, 407, 433, 440, 448, 454, 461, 487, 498, 498, 513, 550, 577, 599, 606, 649, 693, 726, 736, 756, 813], "permittivity_that_each_adds": [0.27, 0.08, 2.43, 0.37, 1.15, 0.19, 3.35, 0.67, 0.16, 0.18, 0.23, 0.04, 0.04, 1.93, 0.52, 0.64, 1.99, 0.16, 0.17, 0.71, 0.33, 0.28, 0.33, 1.52, 0.15, 0.33, 0.7, 0.27, 0.06, 0.28, 0.13, 0.65, 0.1, 0.14, 0.01, 0.36, 0.08, 0.1, 0.36, 0.03, 0.05, 0.03, 0.34, 0.05, 0.03, 0.01, 0.07, 0.0], "other_optical_frequencies_cm-1": [90, 92, 103, 106, 111, 123, 128, 133, 155, 156, 171, 175, 179, 193, 207, 219, 221, 240, 263, 265, 291, 295, 307, 328, 342, 343, 365, 368, 375, 401, 415, 438, 439, 450, 455, 465, 466, 476, 493, 508, 562, 570, 590, 614, 628, 669, 692, 728, 741, 761, 808], "highest_polar_longitudinal_frequency_cm-1": 830}, "ground_state": {"method": "r²SCAN", "program": "dft", "energy_above_hull_meV_per_atom": 0, "magnetic_order": "none"}, "notes_on_the_results": {"notes": ["The k-mesh may be coarse for the vibrations. It wasn't refined further, since a small error in their forces would change the static permittivity by under 4%.", "Of the 22.0 that the ions add to the mean permittivity, 3.35 comes from the vibration at 155 cm⁻¹ (kinetic energy 59% O, 28% Ti and 13% La), 2.43 from that at 122 cm⁻¹ (38% La, 32% Ti and 30% O) and 1.99 from that at 258 cm⁻¹ (82% O and 18% Ti). The lowest vibration that adds 0.1 or more is at 65 cm⁻¹ (66% La, 18% Ti and 16% O), and adds 0.27. The polar vibrations' mean frequency, weighted by what each adds and taken over inverse squares, is 182 cm⁻¹.", "The lowest optical vibration's kinetic energy is 66% La, 18% Ti and 16% O, and the highest one's 79% O and 21% Ti.", "The structure's symmetry forbids piezoelectricity."]}, "run_times": {"this_property": ["r²SCAN DFPT Γ-point phonons, permittivity and Born charges with their ground state (34 atoms, 30 k-points, further k-points of its own for the field's response): 2.5 min on 16 vCPUs (AMD EPYC)."]}}